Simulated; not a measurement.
{"series": "H₂O through sheets with a six-atom hole (one ring) whose 6 rim atoms each carry one H", "what_changes": "the sheet", "about": "These values are gathered from the members' own records, and the series may have further members that aren't given here. A pair of members is compared in the methods that have both. The methods disagree on it if two put it in opposite orders, each by more than any stated margin, and it's otherwise too close to tell if one is within that margin. Signs are counted likewise. A percentage is null where the mean size is within the margin. Agreement between methods doesn't show that they're right.", "quantities": [{"quantity": "the highest saddle on the lowest way through that was found, over the free gas and the empty sheet (negative where it's no barrier to a molecule that comes from the gas), in eV", "methods_and_checks": ["Plane-wave PAW DFT in VASP 6.6.1, on a neutral, free-standing sheet. r²SCAN+rVV10 (in TaS₂ and NbS₂, rev-vdW-DF2) relaxed the minima and paths, which the learned potential PET-MAD-S 1.6 proposed, and the other functionals are single points at its structures. Energies are static, with no zero-point terms. This kind missed four of its five marks against measurements, in r²SCAN+rVV10, one of them only for want of two rates. The barriers out of bilayer silica's cage for Ar, Kr and Xe are 1% under, 11% over and 22% over those that we infer from release temperatures on Ru (Zhong et al., Adv. Funct. Mater. 29, 1806583), so their rise from Ar to Xe is 57% too steep. Ten wells on graphene are 19% deeper in all than values scaled from graphite's, and neon's twice as deep. Three wells' heights are within 4%. Of twelve measured limits on rates through perfect sheets, ten are met, and for two we have no rate. We found no measured barrier for a known vacancy, boundary or hole, so those are unchecked. The search can miss a lower path or minimum. Eight random cases were searched again, harder and from another seed: seven gave the same within 2 meV, and one a top 16% higher. In cells 1.8 times as large, three cases on graphene and h-BN had tops and wells within 7%. The other functionals are at the main one's lattice constant, so part of their spread is strain. In graphene and h-BN, RPBE gains about 0.8 eV for each Å by which the sheet's bonds lengthen in all, which can be most of a low barrier, and rev-vdW-DF2 a third of that. On the chalcogenides that turns the relaxations' noise into up to 0.01 eV, or all of helium's well. "], "members": [{"member": "graphene", "note": "At the top the sheet's bonds are 0.23 Å longer in all than when it is empty. By a fit across our cases, that alone lowers RPBE+D3(0)'s value by about 0.2 eV, as the sheet isn't at its own lattice constant, so the spread here isn't that of the fully relaxed methods.", "r²SCAN+rVV10": 0.94, "HSE06+D3(BJ)": 1.07, "rev-vdW-DF2": 1.01, "RPBE+D3(0)": 0.91}, {"member": "monolayer h-BN", "note": "At the top the sheet's bonds are 0.38 Å longer in all than when it is empty. By a fit across our cases, that alone lowers RPBE+D3(0)'s value by about 0.3 eV, as the sheet isn't at its own lattice constant, so the spread here isn't that of the fully relaxed methods.", "r²SCAN+rVV10": 0.72, "HSE06+D3(BJ)": 0.88, "rev-vdW-DF2": 0.71, "RPBE+D3(0)": 0.58}], "agreement": {"margin": 0.05, "all methods": {"on_each_member's_sign": {"agree": 2, "disagree": 0}, "on_each_pair's_order": {"agree": 1, "disagree": 0}}, "HSE06+D3(BJ) against r²SCAN+rVV10": {"on_each_member's_sign": {"agree": 2, "disagree": 0}, "on_each_pair's_order": {"agree": 1, "disagree": 0}, "mean_difference": 0.145, "mean_absolute_difference_as_percent_of_the_mean_size": 17.5, "mean_absolute_difference_in_changes_between_members_as_percent_of_their_mean_size": 13.6}, "rev-vdW-DF2 against r²SCAN+rVV10": {"on_each_member's_sign": {"agree": 2, "disagree": 0}, "on_each_pair's_order": {"agree": 1, "disagree": 0}, "mean_difference": 0.03, "mean_absolute_difference_as_percent_of_the_mean_size": 4.8, "mean_absolute_difference_in_changes_between_members_as_percent_of_their_mean_size": 36.4}, "RPBE+D3(0) against r²SCAN+rVV10": {"on_each_member's_sign": {"agree": 2, "disagree": 0}, "on_each_pair's_order": {"agree": 1, "disagree": 0}, "mean_difference": -0.085, "mean_absolute_difference_as_percent_of_the_mean_size": 10.2, "mean_absolute_difference_in_changes_between_members_as_percent_of_their_mean_size": 50.0}}}, {"quantity": "the lowest unbonded minimum that was found at the opening before any hump of the way through, from above, over the free gas and the empty sheet (negative where it binds), in eV", "methods_and_checks": ["Plane-wave PAW DFT in VASP 6.6.1, on a neutral, free-standing sheet. r²SCAN+rVV10 (in TaS₂ and NbS₂, rev-vdW-DF2) relaxed the minima and paths, which the learned potential PET-MAD-S 1.6 proposed, and the other functionals are single points at its structures. Energies are static, with no zero-point terms. This kind missed four of its five marks against measurements, in r²SCAN+rVV10, one of them only for want of two rates. The barriers out of bilayer silica's cage for Ar, Kr and Xe are 1% under, 11% over and 22% over those that we infer from release temperatures on Ru (Zhong et al., Adv. Funct. Mater. 29, 1806583), so their rise from Ar to Xe is 57% too steep. Ten wells on graphene are 19% deeper in all than values scaled from graphite's, and neon's twice as deep. Three wells' heights are within 4%. Of twelve measured limits on rates through perfect sheets, ten are met, and for two we have no rate. We found no measured barrier for a known vacancy, boundary or hole, so those are unchecked. The search can miss a lower path or minimum. Eight random cases were searched again, harder and from another seed: seven gave the same within 2 meV, and one a top 16% higher. In cells 1.8 times as large, three cases on graphene and h-BN had tops and wells within 7%. The other functionals are at the main one's lattice constant, so part of their spread is strain. In graphene and h-BN, RPBE gains about 0.8 eV for each Å by which the sheet's bonds lengthen in all, which can be most of a low barrier, and rev-vdW-DF2 a third of that. On the chalcogenides that turns the relaxations' noise into up to 0.01 eV, or all of helium's well. "], "members": [{"member": "graphene", "r²SCAN+rVV10": -0.36, "HSE06+D3(BJ)": -0.3, "rev-vdW-DF2": -0.28, "RPBE+D3(0)": -0.29}, {"member": "monolayer h-BN", "r²SCAN+rVV10": -0.232, "HSE06+D3(BJ)": -0.148, "rev-vdW-DF2": -0.208, "RPBE+D3(0)": -0.236}], "agreement": {"margin": 0.02, "all methods": {"on_each_member's_sign": {"agree": 2, "disagree": 0}, "on_each_pair's_order": {"agree": 1, "disagree": 0}}, "HSE06+D3(BJ) against r²SCAN+rVV10": {"on_each_member's_sign": {"agree": 2, "disagree": 0}, "on_each_pair's_order": {"agree": 1, "disagree": 0}, "mean_difference": 0.072, "mean_absolute_difference_as_percent_of_the_mean_size": 24.3, "mean_absolute_difference_in_changes_between_members_as_percent_of_their_mean_size": 18.8}, "rev-vdW-DF2 against r²SCAN+rVV10": {"on_each_member's_sign": {"agree": 2, "disagree": 0}, "on_each_pair's_order": {"agree": 1, "disagree": 0}, "mean_difference": 0.052, "mean_absolute_difference_as_percent_of_the_mean_size": 17.6, "mean_absolute_difference_in_changes_between_members_as_percent_of_their_mean_size": 43.7}, "RPBE+D3(0) against r²SCAN+rVV10": {"on_each_member's_sign": {"agree": 2, "disagree": 0}, "on_each_pair's_order": {"agree": 1, "disagree": 0}, "mean_difference": 0.033, "mean_absolute_difference_as_percent_of_the_mean_size": 12.5, "mean_absolute_difference_in_changes_between_members_as_percent_of_their_mean_size": 57.8}}}]}